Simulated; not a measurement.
{"formula": "Er2Mg2Ru", "space_group": "I4/mmm", "property": "orbital make-up of the electronic states", "method": {"name": "r²SCAN, with Löwdin's projections of the states", "program": "our DFT code", "known_error": "In our tests on 61 crystals, our DFT code and VASP agreed within 0.05 eV on a centre and 1 point on a share nine times in ten, but another choice of orbitals often changes a share by 10 to 60% of itself, and typically moves a centre by 0.1 eV, or by 0.3 for an early metal's d and 0.7 for a metal's p."}, "notes": ["Our DFT code projects the states on free atoms' orbitals, made orthogonal by Löwdin's method, and our own script averages over energy, so counts and shares are approximate.", "A shell's centre is the mean energy of the middle 80% of its filled states, over all its element's atoms, and its marks are the means around their 10% and 90% points. Its count includes its share of the bonds, so a formally empty shell has one too.", "Energies are from the Fermi level, and states are counted down to −12 eV, or −17 for Er 5d. A shell may have gaps between its marks, so its centre is a mean and needn't be a level. Weight in a distant band can pull a mark far out, and the centre too.", "Densities of states are of both spins, and are converged to about 5%, except beside narrow peaks and in dips. Those at the Fermi level are averaged over about 0.1 eV, so beside a steep edge they take in its tail.", "The d shell of Er is wide enough to take in part of the neighbours' states, so its weight in the filled states and at the Fermi level can be too high.", "The remaining notes are on the crystal's structure and ground state.", "Er is calculated as trivalent, with its 4f electrons held in the core, so their moment and levels are left out. Its PAW file is pslibrary's, regenerated with an added f projector that was set by agreement with VASP."], "caution": "Some of these results are doubtful; see the notes after them.", "values": {"filled_shells": {"Er 5d": {"electrons_per_atom": 2.2, "centre_eV": -1.88, "lower_mark_eV": -3.3, "upper_mark_eV": -0.4}, "Ru 4d": {"electrons_per_atom": 7.4, "centre_eV": -2.02, "lower_mark_eV": -3.1, "upper_mark_eV": -1.1}}, "states_at_the_fermi_level_per_eV_per_atom": 0.46, "mean_states_per_eV_per_atom_in_ranges_from_the_fermi_level": {"−1.5 to 0 eV": 0.67, "−0.3 to 0 eV": 0.49, "0 to 0.3 eV": 0.43, "0 to 1.5 eV": 0.6}, "shares_at_the_fermi_level_percent": {"Er 5d": 41, "Ru 4d": 16, "the rest": 43}, "states_at_the_fermi_level_per_eV_per_atom_of_its_element": {"Er 5d": 0.46, "Ru 4d": 0.37}}, "structure": {"cell": {"a": 3.38, "c": 20.193}, "sites": [["Er", "4e", 0, 0, 0.4201], ["Mg", "4e", 0, 0, 0.2021], ["Ru", "2a", 0, 0, 0]], "relaxed_in": "r²SCAN", "starting_structure": "a calculated one from the Materials Project"}, "ground_state": {"method": "r²SCAN", "program": "our DFT code", "energy_above_hull_meV_per_atom": 0, "magnetic_order_without_4f_moments": "none"}, "notes_on_the_results": {"notes": ["Within 1.5 eV of the Fermi level the density of states, per eV and atom and averaged over about 0.1 eV, is highest (1.16) at the lower end of that range. Within 1.5 eV of the Fermi level it is lowest (0.35) at +0.70 eV.", "The rest of the states lies in shells that aren't named, such as most elements' outer s, or in no orbital, as between the atoms. At the Fermi level it is so large that the named shells are a poor description. Most metals' empty p shells aren't projected on, so their neighbours' counts and shares take in part of that weight."]}, "run_times": {"this_property": ["Our DFT code, r²SCAN single point with density of states (5 atoms, 11×11×11 k-mesh, 20×20×20 k-mesh for the density of states): 20 s on 16 vCPUs (AMD EPYC)."]}}